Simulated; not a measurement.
{"material": "ScNi₂ on α-Ga₂O₃(0001)", "family": "contacts to zinc oxide and gallium oxide", "design": {"semiconductor": "alpha-Ga2O3", "face": "(0001)", "contact": "ScNi2"}, "name": "ScNi₂ on α-Ga₂O₃(0001)", "semiconductor": "alpha-Ga2O3", "semiconductor_face": "(0001)", "contact": "ScNi2", "contact_structure": "relaxed from COD 1522484", "contact_space_group": "Fd-3m", "spin": "none, so any magnetic order is left out", "terminating_element": null, "segregated_element": null, "method": "Periodic cells of alternating semiconductor and contact, each with two interfaces and its own orientation of the contact, which takes the strain. The learned potential PET-MAD chose each cell's endings and arrangement. Our DFT code then relaxed all but the semiconductor's middle in r²SCAN (PAW, 480 eV). A barrier joins r²SCAN's Fermi level to the bulk's HSE06 band edges through the electrostatic potential in that middle, with spin–orbit coupling in the valence edge. It and the interface energy are means of the cell's two interfaces. The interface energy is against the bulk semiconductor and the strained contact, whose strain energy is the learned potential's, at the chemical potentials given, which are in the middle of any range that is left free, and against the pure element for any added atoms. That with no reservoir has each cell at the potentials that favour it least, of those that the two crystals allow. A relaxation has settled once its forces are under 0.12 eV/Å and the next step promises under 0.03 eV, or once they are under 0.35 eV/Å and two steps have gained under 0.03 eV.", "check_against_measurements": {"summary": "This method failed its comparison with measurements on such contacts. Against published electron barriers of 28 contacts on ZnO and β-Ga₂O₃, it was 0.57 eV off (root mean square), and 0.28 eV too low on average. The difference between two contacts was 0.75 eV off, which is worse than the 0.25 eV of predicting none, as it makes barriers vary with the metal far more than measured ones do. Compounds and interface energies are unchecked. That comparison came before the search was made to favour stoichiometric faces, and a rerun of most of its cases was still worse than predicting none. The calculated gaps of ZnO and β-Ga₂O₃ are only 2.50 and 4.19 eV, against a measured 3.35 (as quoted in Allen's thesis, University of Canterbury, 2008) and 4.88 (as quoted by Mock et al., Physical Review B 96, 245205, 2017), so hole barriers are probably too low. So these values are this method's, and aren't known to be a real contact's.", "properties": {}}, "notes": ["every interface is clean and at 0 K; the search lets the outer 3 to 4 Å of each crystal mix, which for a reactive metal can take up most or all of the contact, as that may be only 11 Å thick", "the search is short and can miss the lowest arrangement, and the barriers have no image lowering or band bending", "the k-mesh is shifted to leave out the zone's centre, so states at a band's very edge aren't sampled; a negative barrier means that the Fermi level lies in the band, and its size is rough", "VASP supplied the band edges' small steps from the k-mesh to the true extrema, and the spin–orbit shift", "in choosing the cells, any more or less O than a stoichiometric face has was priced at whichever end of the semiconductor's range of chemical potentials favours it least"], "caution": "Some of these results are doubtful; see the notes after them.", "electron_barrier_eV": -0.21, "hole_barrier_eV": 4.83, "hse06_band_gap_eV": 4.62, "interface_energy_J_per_m2": -3.1, "interface_energy_with_no_reservoir_J_per_m2": -0.41, "values_are": "means over the cells", "cells_without_a_result": 0, "barrier_standard_error_eV": 0.42, "barrier_standard_error_is": "from the difference between a cell's two interfaces", "chemical_potentials_against_the_elements_eV": {"Ga": -2.59, "O": -1.72, "Sc": -0.75, "Ni": -0.38}, "cells": [{"contact_face": "(111)", "contact_strains_percent": [2.9, 2.9], "area_angstrom2": 43.0, "formula": "Ga36Ni24O60Sc17", "electron_barrier_eV": -0.39, "hole_barrier_eV": 5.01, "interface_energy_J_per_m2": -3.2, "rough_electron_barriers_at_the_semiconductors_upper_and_lower_faces_from_the_field_in_its_middle_eV": [0.15, -0.94], "k_mesh": [6, 4, 1], "largest_force_eV_per_angstrom": 0.103, "relaxation_settled": true, "thickest_mixed_layer_angstrom": 2.7, "contact_atoms": 41, "contact_atoms_over_3.6_angstrom_from_the_semiconductors": 21, "structure_from_the_learned_potential": {"lattice_angstrom": [[4.984, 0.0, 0.0], [0.0, 8.633, 0.0], [-0.268, 4.011, 35.238]], "species": ["Ni", "Ni", "Ni", "Ni", "Ni", "Ni", "Sc", "Ni", "O", "Sc", "Sc", "O", "O", "O", "O", "O", "O", "Sc", "Ga", "Ga", "Ga", "Ga", "O", "O", "O", "O", "O", "O", "Ga", "Ga", "Ga", "Ga", "O", "O", "O", "O", "O", "O", "Ga", "Ga", "Ga", "Ga", "O", "O", "O", "O", "O", "O", "Ga", "Ga", "Ga", "Ga", "O", "O", "O", "O", "O", "O", "Ga", "Ga", "Ga", "Ga", "O", "O", "O", "O", "O", "O", "Ga", "Ga", "Ga", "Ga", "O", "O", "O", "O", "O", "O", "Ga", "Ga", "Ga", "Ga", "O", "O", "O", "O", "O", "O", "Ga", "Ga", "Ga", "Ga", "O", "O", "O", "O", "O", "O", "Ga", "Ga", "Ga", "Sc", "O", "O", "O", "O", "O", "Sc", "Sc", "Ni", "Sc", "Ga", "Sc", "Ni", "Ni", "Ni", "Ni", "Ni", "Ni", "Sc", "Sc", "Ni", "Ni", "Sc", "Sc", "Ni", "Ni", "Ni", "Ni", "Ni", "Ni", "Sc", "Sc", "Ni", "Ni", "Sc", "Sc"], "cartesian_positions_angstrom": [[1.544, 8.431, -15.052], [0.235, 6.203, -15.038], [3.937, 4.037, -14.966], [4.113, 8.504, -14.917], [2.649, 1.908, -14.942], [1.402, 4.007, -14.882], [4.968, 2.017, -13.261], [0.139, 4.915, -13.118], [4.559, 0.03, -12.999], [2.835, 7.455, -12.851], [2.615, 4.138, -12.482], [3.673, 5.803, -11.861], [3.655, 2.685, -11.526], [1.03, 1.687, -11.416], [0.93, 4.268, -11.311], [1.197, 6.98, -11.251], [3.053, 8.493, -11.084], [0.071, 8.611, -10.998], [0.058, 5.694, -10.453], [2.612, 1.575, -10.404], [0.13, 2.941, -10.105], [2.433, 7.234, -9.716], [4.208, 1.387, -9.263], [4.269, 7.127, -9.197], [4.256, 4.43, -9.149], [1.819, 2.755, -9.046], [1.6, 0.15, -9.017], [1.563, 5.737, -8.956], [2.579, 4.306, -8.176], [4.926, 0.023, -8.037], [0.076, 5.723, -7.562], [2.382, 1.47, -7.54], [3.39, 0.008, -6.859], [3.275, 2.988, -6.822], [3.298, 5.646, -6.831], [1.01, 4.274, -6.776], [0.738, 7.325, -6.766], [0.698, 1.319, -6.729], [-0.021, 2.893, -5.883], [2.5, 7.181, -5.914], [5.005, 0.001, -5.23], [2.474, 4.309, -5.309], [1.762, 8.505, -4.525], [4.208, 1.566, -4.525], [1.512, 2.863, -4.525], [4.218, 4.198, -4.54], [1.729, 5.888, -4.546], [4.006, 7.187, -4.542], [2.492, 1.439, -3.657], [0.0, 5.755, -3.657], [0.0, 2.878, -3.064], [2.492, 7.194, -3.064], [0.757, 4.445, -2.24], [3.249, 2.75, -2.24], [0.979, 1.439, -2.24], [3.249, 0.128, -2.24], [0.757, 7.066, -2.24], [3.471, 5.755, -2.24], [2.492, 4.316, -1.417], [0.0, 0.0, -1.417], [2.492, 1.439, -0.823], [0.0, 5.755, -0.823], [4.228, 1.311, 0.0], [1.736, 3.006, 0.0], [4.005, 4.316, 0.0], [1.736, 5.627, 0.0], [4.228, 7.322, 0.0], [1.513, 8.633, 0.0], [0.0, 2.878, 0.823], [2.492, 7.194, 0.823], [2.492, 4.316, 1.417], [4.984, 8.633, 1.417], [3.249, 5.884, 2.24], [0.757, 4.188, 2.24], [3.471, 2.878, 2.24], [0.757, 1.567, 2.24], [3.249, 8.505, 2.24], [0.979, 7.194, 2.24], [0.0, 5.755, 3.064], [2.492, 1.439, 3.064], [0.0, 2.878, 3.657], [2.492, 7.194, 3.657], [1.732, 2.752, 4.54], [4.238, 4.429, 4.53], [1.509, 5.758, 4.506], [4.216, 7.055, 4.54], [1.724, 0.123, 4.526], [3.998, 1.448, 4.521], [2.492, 4.331, 5.259], [4.968, 8.639, 5.307], [-0.0, 5.754, 5.893], [2.481, 1.411, 5.898], [3.465, -0.015, 6.758], [0.818, 7.241, 6.782], [0.747, 1.326, 6.777], [3.247, 5.539, 6.769], [0.952, 4.324, 6.782], [3.249, 2.908, 6.863], [0.017, 2.907, 7.578], [2.543, 7.14, 7.604], [2.445, 4.244, 8.093], [0.044, 8.562, 8.228], [3.962, 6.981, 8.945], [1.911, 8.465, 9.059], [1.328, 2.893, 9.03], [1.757, 5.74, 9.166], [3.985, 3.894, 9.244], [4.915, 5.652, 10.001], [2.358, 1.528, 10.113], [2.42, 4.475, 10.703], [2.487, 7.2, 10.728], [4.796, 0.326, 10.922], [4.915, 3.011, 11.062], [4.95, 7.235, 12.457], [2.464, 3.016, 12.558], [1.251, 0.92, 12.616], [1.167, 5.128, 12.555], [3.678, 5.161, 12.572], [3.616, 0.909, 12.764], [4.916, 3.026, 14.083], [2.429, 7.347, 13.907], [4.924, 5.936, 14.485], [2.361, 1.675, 14.593], [2.416, 4.516, 14.98], [4.92, 0.128, 14.96], [1.171, 6.676, 16.42], [3.641, 2.352, 16.478], [4.901, 4.523, 16.437], [2.412, 0.203, 16.479], [3.654, 6.682, 16.422], [1.162, 2.356, 16.517], [2.434, 4.449, 17.968], [4.925, 0.264, 17.94], [2.39, 7.38, 18.379], [4.865, 3.106, 18.366], [4.903, 5.994, 18.861], [2.449, 1.61, 19.173]]}, "structure_relaxed_in_r2scan": {"lattice_angstrom": [[4.984, 0.0, 0.0], [0.0, 8.633, 0.0], [-0.317, 4.02, 35.174]], "species": ["Ni", "Ni", "Ni", "Ni", "Ni", "Ni", "Sc", "Ni", "O", "Sc", "Sc", "O", "O", "O", "O", "O", "O", "Sc", "Ga", "Ga", "Ga", "Ga", "O", "O", "O", "O", "O", "O", "Ga", "Ga", "Ga", "Ga", "O", "O", "O", "O", "O", "O", "Ga", "Ga", "Ga", "Ga", "O", "O", "O", "O", "O", "O", "Ga", "Ga", "Ga", "Ga", "O", "O", "O", "O", "O", "O", "Ga", "Ga", "Ga", "Ga", "O", "O", "O", "O", "O", "O", "Ga", "Ga", "Ga", "Ga", "O", "O", "O", "O", "O", "O", "Ga", "Ga", "Ga", "Ga", "O", "O", "O", "O", "O", "O", "Ga", "Ga", "Ga", "Ga", "O", "O", "O", "O", "O", "O", "Ga", "Ga", "Ga", "Sc", "O", "O", "O", "O", "O", "Sc", "Sc", "Ni", "Sc", "Ga", "Sc", "Ni", "Ni", "Ni", "Ni", "Ni", "Ni", "Sc", "Sc", "Ni", "Ni", "Sc", "Sc", "Ni", "Ni", "Ni", "Ni", "Ni", "Ni", "Sc", "Sc", "Ni", "Ni", "Sc", "Sc"], "cartesian_positions_angstrom": [[1.536, 8.447, -15.023], [0.232, 6.181, -14.998], [3.96, 4.037, -14.948], [4.076, 8.514, -14.961], [2.646, 1.942, -14.912], [1.408, 4.023, -14.916], [5.014, 1.983, -13.34], [0.184, 4.832, -13.077], [4.593, -0.005, -12.975], [2.863, 7.47, -12.873], [2.644, 4.146, -12.538], [3.635, 5.828, -11.796], [3.656, 2.721, -11.473], [1.014, 1.694, -11.39], [0.952, 4.273, -11.275], [1.186, 6.985, -11.217], [3.044, 8.51, -11.071], [0.065, 8.613, -11.022], [0.042, 5.691, -10.473], [2.611, 1.595, -10.423], [0.125, 2.947, -10.118], [2.434, 7.234, -9.736], [4.179, 1.403, -9.207], [4.26, 7.125, -9.158], [4.272, 4.444, -9.108], [1.814, 2.751, -9.029], [1.613, 0.141, -8.976], [1.57, 5.749, -8.923], [2.578, 4.306, -8.193], [4.926, 0.023, -8.045], [0.069, 5.723, -7.584], [2.398, 1.462, -7.575], [3.411, 0.018, -6.811], [3.265, 2.99, -6.795], [3.299, 5.632, -6.79], [1.003, 4.288, -6.747], [0.728, 7.32, -6.732], [0.718, 1.314, -6.711], [-0.016, 2.891, -5.899], [2.497, 7.178, -5.924], [4.999, -0.0, -5.253], [2.48, 4.31, -5.326], [1.751, 8.501, -4.496], [4.217, 1.566, -4.496], [1.512, 2.872, -4.497], [4.22, 4.188, -4.509], [1.736, 5.884, -4.514], [3.999, 7.194, -4.506], [2.492, 1.439, -3.657], [0.0, 5.755, -3.657], [0.0, 2.878, -3.064], [2.492, 7.194, -3.064], [0.757, 4.445, -2.24], [3.249, 2.75, -2.24], [0.979, 1.439, -2.24], [3.249, 0.128, -2.24], [0.757, 7.066, -2.24], [3.471, 5.755, -2.24], [2.492, 4.316, -1.417], [0.0, 0.0, -1.417], [2.492, 1.439, -0.823], [0.0, 5.755, -0.823], [4.228, 1.311, 0.0], [1.736, 3.006, 0.0], [4.005, 4.316, 0.0], [1.736, 5.627, 0.0], [4.228, 7.322, 0.0], [1.513, 8.633, 0.0], [0.0, 2.878, 0.823], [2.492, 7.194, 0.823], [2.492, 4.316, 1.417], [4.984, 8.633, 1.417], [3.249, 5.884, 2.24], [0.757, 4.188, 2.24], [3.471, 2.878, 2.24], [0.757, 1.567, 2.24], [3.249, 8.505, 2.24], [0.979, 7.194, 2.24], [0.0, 5.755, 3.064], [2.492, 1.439, 3.064], [0.0, 2.878, 3.657], [2.492, 7.194, 3.657], [1.737, 2.75, 4.492], [4.231, 4.436, 4.485], [1.512, 5.743, 4.468], [4.226, 7.057, 4.495], [1.72, 0.128, 4.486], [4.002, 1.44, 4.483], [2.494, 4.316, 5.275], [4.972, 8.634, 5.327], [0.004, 5.746, 5.902], [2.482, 1.419, 5.91], [3.467, -0.018, 6.706], [0.816, 7.263, 6.724], [0.75, 1.337, 6.75], [3.235, 5.565, 6.715], [0.948, 4.302, 6.749], [3.255, 2.953, 6.787], [0.01, 2.9, 7.651], [2.527, 7.155, 7.608], [2.466, 4.271, 8.068], [0.031, 8.579, 8.238], [3.971, 6.977, 8.887], [1.925, 8.491, 9.001], [1.416, 2.936, 9.04], [1.735, 5.779, 9.092], [4.057, 3.968, 9.163], [4.919, 5.711, 10.04], [2.367, 1.515, 10.122], [2.396, 4.49, 10.609], [2.462, 7.2, 10.729], [4.811, 0.307, 10.905], [4.919, 3.03, 11.031], [4.945, 7.262, 12.459], [2.444, 3.077, 12.528], [1.227, 0.964, 12.602], [1.179, 5.15, 12.523], [3.67, 5.177, 12.501], [3.602, 0.968, 12.703], [4.912, 3.048, 14.06], [2.432, 7.378, 13.875], [4.91, 5.935, 14.43], [2.366, 1.692, 14.56], [2.41, 4.545, 14.958], [4.918, 0.147, 14.922], [1.174, 6.676, 16.361], [3.66, 2.349, 16.436], [4.902, 4.51, 16.391], [2.415, 0.19, 16.415], [3.647, 6.674, 16.373], [1.18, 2.346, 16.494], [2.414, 4.437, 17.925], [4.916, 0.269, 17.862], [2.379, 7.375, 18.334], [4.876, 3.085, 18.332], [4.878, 6.012, 18.75], [2.411, 1.603, 19.128]]}}, {"contact_face": "(111)", "contact_strains_percent": [2.9, 2.9], "area_angstrom2": 43.0, "formula": "Ga36Ni24O60Sc18", "electron_barrier_eV": -0.03, "hole_barrier_eV": 4.65, "interface_energy_J_per_m2": -3.01, "rough_electron_barriers_at_the_semiconductors_upper_and_lower_faces_from_the_field_in_its_middle_eV": [0.62, -0.67], "k_mesh": [6, 4, 1], "largest_force_eV_per_angstrom": 0.115, "relaxation_settled": true, "thickest_mixed_layer_angstrom": 3.0, "contact_atoms": 42, "contact_atoms_over_3.6_angstrom_from_the_semiconductors": 21, "structure_from_the_learned_potential": {"lattice_angstrom": [[4.984, 0.0, 0.0], [0.0, 8.633, 0.0], [-0.403, -2.572, 36.262]], "species": ["Ni", "Ni", "Ni", "Ni", "Ni", "Ni", "Sc", "Sc", "Ni", "Sc", "Sc", "Sc", "O", "O", "O", "O", "O", "O", "Ga", "Ga", "Ga", "Ga", "O", "O", "O", "O", "O", "O", "Ga", "Ga", "Ga", "Ga", "O", "O", "O", "O", "O", "O", "Ga", "Ga", "Ga", "Ga", "O", "O", "O", "O", "O", "O", "Ga", "Ga", "Ga", "Ga", "O", "O", "O", "O", "O", "O", "Ga", "Ga", "Ga", "Ga", "O", "O", "O", "O", "O", "O", "Ga", "Ga", "Ga", "Ga", "O", "O", "O", "O", "O", "O", "Ga", "Ga", "Ga", "Ga", "O", "O", "O", "O", "O", "O", "Ga", "Ga", "Ga", "Ga", "O", "O", "O", "O", "O", "O", "Ga", "Ga", "Ga", "Sc", "O", "Ga", "O", "O", "O", "Sc", "O", "Sc", "O", "Ni", "Sc", "Sc", "Ni", "Ni", "Ni", "Ni", "Ni", "Ni", "Sc", "Sc", "Ni", "Ni", "Sc", "Sc", "Ni", "Ni", "Ni", "Ni", "Ni", "Ni", "Sc", "Sc", "Ni", "Ni", "Sc", "Sc"], "cartesian_positions_angstrom": [[0.147, 4.176, -12.75], [3.9, 6.344, -12.638], [1.405, 6.362, -12.616], [3.849, 2.067, -12.62], [2.669, 8.449, -12.576], [1.282, 2.008, -12.526], [2.679, 4.226, -11.561], [0.099, 8.295, -11.126], [0.187, 5.514, -10.761], [2.563, 1.237, -10.45], [0.106, 2.984, -10.06], [2.537, 6.728, -9.978], [3.636, 4.408, -9.646], [1.554, 8.421, -9.393], [4.287, 1.23, -9.382], [4.254, 7.111, -9.054], [1.24, 5.387, -9.034], [1.798, 2.526, -8.918], [0.015, 8.606, -8.155], [2.433, 4.207, -8.141], [4.995, 5.821, -7.622], [2.428, 1.468, -7.4], [3.25, 5.613, -6.889], [3.412, -0.004, -6.865], [3.304, 3.01, -6.809], [0.784, 7.333, -6.789], [0.688, 1.282, -6.76], [0.948, 4.292, -6.754], [-0.007, 2.893, -5.867], [2.51, 7.177, -5.929], [5.007, -0.005, -5.28], [2.477, 4.328, -5.3], [1.763, 8.51, -4.539], [4.212, 1.564, -4.543], [1.523, 2.859, -4.545], [4.217, 4.2, -4.531], [1.732, 5.896, -4.548], [4.014, 7.177, -4.575], [2.492, 1.439, -3.657], [0.0, 5.755, -3.657], [0.0, 2.878, -3.064], [2.492, 7.194, -3.064], [0.757, 4.445, -2.24], [3.249, 2.75, -2.24], [0.979, 1.439, -2.24], [3.249, 0.128, -2.24], [0.757, 7.066, -2.24], [3.471, 5.755, -2.24], [2.492, 4.316, -1.417], [0.0, 0.0, -1.417], [2.492, 1.439, -0.823], [0.0, 5.755, -0.823], [4.228, 1.311, 0.0], [1.736, 3.006, 0.0], [4.005, 4.316, 0.0], [1.736, 5.627, 0.0], [4.228, 7.322, 0.0], [1.513, 8.633, 0.0], [0.0, 2.878, 0.823], [2.492, 7.194, 0.823], [2.492, 4.316, 1.417], [4.984, 8.633, 1.417], [3.249, 5.884, 2.24], [0.757, 4.188, 2.24], [3.471, 2.878, 2.24], [0.757, 1.567, 2.24], [3.249, 8.505, 2.24], [0.979, 7.194, 2.24], [0.0, 5.755, 3.064], [2.492, 1.439, 3.064], [0.0, 2.878, 3.657], [2.492, 7.194, 3.657], [1.716, 2.776, 4.527], [4.267, 4.446, 4.534], [1.517, 5.741, 4.542], [4.22, 7.038, 4.517], [1.713, 0.132, 4.489], [3.987, 1.468, 4.483], [2.539, 4.318, 5.254], [4.958, 8.65, 5.252], [-0.013, 5.728, 5.94], [2.452, 1.463, 5.892], [3.482, 8.651, 6.629], [0.782, 7.276, 6.756], [3.194, 3.014, 6.759], [0.769, 1.338, 6.779], [3.153, 5.598, 6.802], [0.777, 4.312, 7.025], [2.544, 7.279, 7.482], [4.871, 2.814, 7.804], [2.355, 4.204, 8.063], [0.037, 8.61, 8.053], [4.214, 1.444, 8.882], [3.956, 7.229, 8.834], [1.728, 8.404, 8.975], [1.579, 2.872, 9.316], [3.829, 4.13, 9.249], [1.378, 5.648, 9.604], [2.644, 1.291, 9.848], [4.52, 5.745, 9.698], [1.834, 7.264, 10.669], [2.177, 4.131, 10.978], [3.347, 6.004, 11.228], [4.729, 0.176, 11.462], [0.786, 4.71, 12.326], [3.022, 3.367, 12.72], [0.618, 1.322, 12.82], [4.455, 6.121, 13.035], [3.686, 8.182, 13.061], [2.587, 1.408, 13.111], [1.044, 6.862, 13.97], [4.706, 3.024, 13.846], [1.897, 4.54, 14.091], [0.102, 0.077, 14.437], [4.608, 4.449, 15.781], [1.067, 2.379, 15.767], [3.557, 2.21, 15.794], [0.893, 6.598, 15.871], [3.394, 6.588, 15.963], [2.314, 0.125, 15.983], [2.215, 4.447, 17.175], [4.731, 0.137, 17.353], [2.25, 1.656, 17.755], [4.758, 5.854, 17.789], [4.725, 3.051, 18.18], [2.207, 7.273, 18.266], [2.235, 3.045, 19.69], [4.72, 7.322, 19.722], [3.493, 0.856, 19.682], [0.985, 5.173, 19.74], [0.984, 0.858, 19.674], [3.467, 5.178, 19.729], [4.733, 3.078, 21.188], [2.222, 7.314, 21.254], [4.737, 0.124, 21.638], [2.226, 4.458, 21.677], [2.239, 1.58, 21.906], [4.724, 5.935, 22.16]]}, "structure_relaxed_in_r2scan": {"lattice_angstrom": [[4.984, 0.0, 0.0], [0.0, 8.633, 0.0], [-0.225, -2.638, 36.177]], "species": ["Ni", "Ni", "Ni", "Ni", "Ni", "Ni", "Sc", "Sc", "Ni", "Sc", "Sc", "Sc", "O", "O", "O", "O", "O", "O", "Ga", "Ga", "Ga", "Ga", "O", "O", "O", "O", "O", "O", "Ga", "Ga", "Ga", "Ga", "O", "O", "O", "O", "O", "O", "Ga", "Ga", "Ga", "Ga", "O", "O", "O", "O", "O", "O", "Ga", "Ga", "Ga", "Ga", "O", "O", "O", "O", "O", "O", "Ga", "Ga", "Ga", "Ga", "O", "O", "O", "O", "O", "O", "Ga", "Ga", "Ga", "Ga", "O", "O", "O", "O", "O", "O", "Ga", "Ga", "Ga", "Ga", "O", "O", "O", "O", "O", "O", "Ga", "Ga", "Ga", "Ga", "O", "O", "O", "O", "O", "O", "Ga", "Ga", "Ga", "Sc", "O", "Ga", "O", "O", "O", "Sc", "O", "Sc", "O", "Ni", "Sc", "Sc", "Ni", "Ni", "Ni", "Ni", "Ni", "Ni", "Sc", "Sc", "Ni", "Ni", "Sc", "Sc", "Ni", "Ni", "Ni", "Ni", "Ni", "Ni", "Sc", "Sc", "Ni", "Ni", "Sc", "Sc"], "cartesian_positions_angstrom": [[0.14, 4.114, -12.672], [3.903, 6.232, -12.576], [1.388, 6.25, -12.578], [3.912, 1.977, -12.477], [2.667, 8.334, -12.48], [1.321, 1.974, -12.504], [2.642, 4.184, -11.49], [0.064, 8.166, -11.108], [0.224, 5.435, -10.632], [2.515, 1.222, -10.488], [0.009, 2.918, -10.077], [2.516, 6.768, -10.004], [3.604, 4.437, -9.568], [1.445, 8.483, -9.337], [3.978, 1.388, -8.947], [4.18, 7.17, -8.976], [1.232, 5.517, -8.928], [1.664, 2.604, -8.904], [-0.009, 8.655, -8.094], [2.36, 4.228, -8.122], [4.941, 5.865, -7.59], [2.524, 1.481, -7.536], [3.23, 5.629, -6.809], [3.429, 0.018, -6.709], [3.258, 3.042, -6.733], [0.756, 7.346, -6.711], [0.774, 1.282, -6.718], [0.922, 4.323, -6.696], [0.005, 2.876, -5.891], [2.489, 7.192, -5.901], [4.991, -0.004, -5.281], [2.486, 4.321, -5.303], [1.733, 8.5, -4.463], [4.232, 1.57, -4.49], [1.515, 2.877, -4.487], [4.215, 4.193, -4.48], [1.744, 5.885, -4.492], [4.004, 7.183, -4.5], [2.492, 1.439, -3.657], [0.0, 5.755, -3.657], [0.0, 2.878, -3.064], [2.492, 7.194, -3.064], [0.757, 4.445, -2.24], [3.249, 2.75, -2.24], [0.979, 1.439, -2.24], [3.249, 0.128, -2.24], [0.757, 7.066, -2.24], [3.471, 5.755, -2.24], [2.492, 4.316, -1.417], [0.0, 0.0, -1.417], [2.492, 1.439, -0.823], [0.0, 5.755, -0.823], [4.228, 1.311, 0.0], [1.736, 3.006, 0.0], [4.005, 4.316, 0.0], [1.736, 5.627, 0.0], [4.228, 7.322, 0.0], [1.513, 8.633, 0.0], [0.0, 2.878, 0.823], [2.492, 7.194, 0.823], [2.492, 4.316, 1.417], [4.984, 8.633, 1.417], [3.249, 5.884, 2.24], [0.757, 4.188, 2.24], [3.471, 2.878, 2.24], [0.757, 1.567, 2.24], [3.249, 8.505, 2.24], [0.979, 7.194, 2.24], [0.0, 5.755, 3.064], [2.492, 1.439, 3.064], [0.0, 2.878, 3.657], [2.492, 7.194, 3.657], [1.727, 2.767, 4.472], [4.237, 4.454, 4.488], [1.518, 5.735, 4.486], [4.23, 7.053, 4.465], [1.723, 0.13, 4.452], [3.99, 1.455, 4.444], [2.504, 4.307, 5.285], [4.98, 8.657, 5.266], [-0.021, 5.728, 5.91], [2.477, 1.476, 5.918], [3.49, 8.628, 6.598], [0.767, 7.265, 6.695], [3.239, 3.042, 6.7], [0.754, 1.345, 6.695], [3.171, 5.644, 6.749], [0.874, 4.327, 6.871], [2.533, 7.285, 7.497], [4.951, 2.838, 7.836], [2.429, 4.28, 8.05], [0.007, 8.602, 8.053], [4.158, 1.438, 8.818], [3.993, 7.146, 8.883], [1.724, 8.437, 8.785], [1.593, 2.936, 9.107], [4.02, 4.141, 9.093], [1.692, 5.597, 9.557], [2.513, 1.301, 9.746], [4.842, 5.695, 9.655], [2.514, 7.15, 10.781], [2.558, 4.006, 11.001], [3.883, 5.702, 11.285], [5.342, 0.205, 11.246], [1.4, 4.685, 12.454], [3.39, 2.918, 12.545], [0.917, 1.25, 12.864], [4.968, 6.026, 13.19], [3.975, 7.921, 13.156], [2.88, 0.928, 12.613], [1.363, 7.123, 14.046], [4.922, 2.771, 13.839], [2.395, 3.891, 14.113], [0.278, 0.111, 14.454], [4.827, 4.309, 15.702], [1.23, 2.234, 15.875], [3.731, 2.119, 15.873], [1.18, 6.47, 15.855], [3.624, 6.432, 15.936], [2.54, -0.044, 16.034], [2.409, 4.352, 17.201], [4.924, -0.034, 17.4], [2.429, 1.483, 17.772], [4.966, 5.708, 17.743], [4.912, 2.901, 18.191], [2.424, 7.141, 18.311], [2.421, 2.9, 19.679], [4.919, 7.178, 19.729], [3.68, 0.715, 19.685], [1.172, 5.04, 19.727], [1.168, 0.718, 19.694], [3.664, 5.037, 19.706], [4.923, 2.945, 21.159], [2.436, 7.173, 21.291], [4.894, -0.019, 21.632], [2.428, 4.324, 21.664], [2.427, 1.436, 21.889], [4.93, 5.783, 22.127]]}}], "notes_on_the_results": {"notes": ["in cells 1 and 2 one or more of the contact's atoms have at least four O neighbours, as in their oxide, which the mixed layer's thickness can miss; the barrier is that of this reacted interface", "in cells 1 and 2 the two interfaces together hold much more O than the semiconductor's formula gives, as the search could add and remove atoms; a real contact with less O to draw on could have another barrier", "at electron barriers under 0.27 eV the Fermi level is inside r²SCAN's own conduction band, whose electrons may hold the barrier up", "in all of its cells the two crystals have mixed, so the interface isn't abrupt: the barrier there is that of the mixed layer found, and not of the contact's own crystal and face, and the interface energy includes the heat of that reaction, as far as this thin cell and short search let it go", "the search could add or remove atoms at the chemical potentials given, as if from a reservoir, and the interface energy includes what that gained; had the two crystals been their only source, with pure elements left over, the same cells would give −0.41 J/m², or less if those elements reacted in turn"]}, "run_times": ["structure search with the learned potential PET-MAD, 2 runs (137 to 138 atoms): 831 to 952 s each on 16 vCPUs (AMD EPYC).", "r²SCAN relaxation in our DFT code, 2 runs (137 to 138 atoms): 281 to 2,371 s each on 16 vCPUs (Intel Xeon).", "r²SCAN single point in our DFT code (137 atoms): 662 s on 16 vCPUs (AMD EPYC).", "r²SCAN single point in our DFT code (138 atoms): 173 s on 16 vCPUs (AMD EPYC)."]}